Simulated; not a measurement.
{"formula": "Ca2Zr7O16", "space_group": "R-3", "property": "spin–orbit splittings at the band edges", "method": {"name": "r²SCAN with spin–orbit coupling", "program": "dft", "known_error": "In our tests on 11 semiconductors with no atom heavier than tellurium, r²SCAN's split-off energies were typically 5% under the measured ones (in Carrier and Wei, arXiv:cond-mat/0403409), while its gaps are usually too narrow, and its spin splittings have had only one test against measurement (Sakano et al., arXiv:1205.3005)."}, "notes": ["The bands, and so the gap, were made self-consistent with spin–orbit coupling, with no atom moved.", "The crystal has an inversion, which with time reversal keeps every level twofold, so no band's spins are split.", "Coordinates of k are in the reciprocal axes of the conventional cell.", "The remaining notes are on the crystal's structure and ground state.", "The gap in r²SCAN is typically 20 to 30% too narrow, by our tests."], "structure": {"cell": {"a": 6.368, "c": 26.512}, "sites": [["Ca", "6c", 0, 0, 0.3332], ["Zr", "3a", 0, 0, 0], ["Zr", "18f", 0.001, 0.3734, 0.8862], ["O", "6c", 0, 0, 0.2387], ["O", "6c", 0, 0, 0.425], ["O", "18f", 0.0084, 0.2901, 0.9599], ["O", "18f", 0.0141, 0.2906, 0.1361]], "relaxed_in": "r²SCAN", "starting_structure": "a guess, made by putting other elements into another crystal's structure, and relaxing or resizing it with learned potentials"}, "values": {"r²SCAN_gap_without_the_coupling_eV": 4.43, "r²SCAN_gap_with_the_coupling_eV": 4.43, "valence_top_at": "zone-boundary point k = (0, 0, 1.5)", "conduction_bottom_at": "zone-boundary point k = (0, 0.5, 1)", "valence_spin_splitting_meV": 0, "valence_spin_splitting_coefficient_α_eV_Å": 0, "conduction_spin_splitting_meV": 0, "conduction_spin_splitting_coefficient_α_eV_Å": 0}, "ground_state": {"method": "r²SCAN", "program": "dft", "energy_above_hull_meV_per_atom": 0, "magnetic_order": "none"}, "notes_on_the_results": {"notes": ["Without the coupling, neither edge is a threefold level that lies clear of the other bands, so no split-off energy is given."]}, "run_times": {"this_property": ["r²SCAN+SOC single point with band energies (25 atoms, 32 k-points, with a search for the band edges): 11 min on 16 vCPUs (AMD EPYC)."]}}